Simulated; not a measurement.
{"formula": "Sc4RuIr2Sn", "space_group": "R-3m", "property": "electric field gradients and quadrupole couplings", "method": {"name": "r²SCAN", "program": "dft", "known_error": "These runs use's own PAW data, which differ from the ground state's."}, "notes": ["The gradients are for atoms at rest. Vzz is the tensor's principal value of largest size. A coupling is the size of eQVzz/h, for the isotope's tabulated quadrupole moment Q (Stone, IAEA, INDC(NDS)-0833, 2021). A site's number counts its element's sites in the structure's order.", "Spin–orbit coupling is left out, which can move the gradients at and beside Ir and Sn. In our tests it moved some heavy elements' by next to nothing, and Bi's in Bi₂Se₃ by over half."], "caution": "Some of these results are doubtful; see the notes after them.", "values": {"sites": {"Sc1": {"Vzz_1e21_V_per_m2": -0.45, "asymmetry": 0.0, "isotope": "45Sc", "quadrupole_coupling_size_MHz": 2.39, "highest_NQR_line_MHz": 0.512}, "Sc2": {"Vzz_1e21_V_per_m2": 0.98, "asymmetry": 0.0, "isotope": "45Sc", "quadrupole_coupling_size_MHz": 5.23, "highest_NQR_line_MHz": 1.12}, "Ru": {"Vzz_1e21_V_per_m2": 2.67, "asymmetry": 0.0, "isotope": "101Ru", "quadrupole_coupling_size_MHz": 29.7, "highest_NQR_line_MHz": 8.92}, "Ir": {"Vzz_1e21_V_per_m2": -1.81, "asymmetry": 0.0, "Vzz_axis": "along c (towards a neighbouring Sc)", "isotope": "191Ir", "quadrupole_coupling_size_MHz": 35.6, "highest_NQR_line_MHz": 17.8}, "Sn": {"Vzz_1e21_V_per_m2": -0.07, "asymmetry": 0.0}}}, "structure": {"cell": {"a": 4.633, "c": 22.948}, "sites": [["Sc", "6c", 0, 0, 0.1172], ["Sc", "6c", 0, 0, 0.37], ["Ru", "3a", 0, 0, 0], ["Ir", "6c", 0, 0, 0.2506], ["Sn", "3b", 0, 0, 0.5]], "relaxed_in": "r²SCAN", "starting_structure": "a calculated one from the Alexandria database"}, "ground_state": {"method": "r²SCAN", "program": "dft", "energy_above_hull_meV_per_atom": 72, "magnetic_order": "none"}, "notes_on_the_results": {"notes": ["By Löwdin's projections in the DFT code, Ir's d orbitals hold 8.09 electrons, and dxy + dx²−y² − (dxz + dyz)/2 − dz² is −0.01, with z along the axis of Vzz. These counts move charge from anions to cations, so they compare only between sites with like neighbours, and to about 0.03 electron. A positive imbalance makes Vzz more positive, but uneven p orbitals, which aren't counted, often outweigh it.", "The gradient at Ir is less sure than the known error says.", "At Sc1, Sc2, Ru and Sn, a coarser mesh of k-points may change the gradient by up to a quarter, or by 0.04 × 10²¹ V/m² where it is small."]}, "run_times": {"this_property": ["r²SCAN single point with electric field gradients (8 atoms, 2,916 k-points): 1.9 min on 4 vCPUs (Intel Xeon).", "r²SCAN single point with electric field gradients on a coarser k-mesh as a check (8 atoms, 1,372 k-points): 30 s on 4 vCPUs (Intel Xeon).", "r²SCAN single point (8 atoms, 784 k-points): 18 s on 4 vCPUs (AMD EPYC).", "Together these used 11 vCPU-minutes."]}}